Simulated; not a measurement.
{"formula": "Ru2HfAl", "space_group": "P4/mmm", "property": "orbital make-up of the electronic states", "method": {"name": "r²SCAN, with Löwdin's projections of the states", "program": "our DFT code", "known_error": "In our tests on 61 crystals, our DFT code and VASP agreed within 0.05 eV on a centre and 1 point on a share nine times in ten, but another choice of orbitals often changes a share by 10 to 60% of itself, and typically moves a centre by 0.1 eV, or by 0.3 for an early metal's d and 0.7 for a metal's p."}, "notes": ["Our DFT code projects the states on free atoms' orbitals, made orthogonal by Löwdin's method, and our own script averages over energy, so counts and shares are approximate.", "A shell's centre is the mean energy of the middle 80% of its filled states, over all its element's atoms, and its marks are the means around their 10% and 90% points. Its count includes its share of the bonds, so a formally empty shell has one too.", "Energies are from the Fermi level, and states are counted down to −12 eV, or −17 for Hf 5d and Al 3p. A shell may have gaps between its marks, so its centre is a mean and needn't be a level. Weight in a distant band can pull a mark far out, and the centre too.", "Densities of states are of both spins, and are converged to about 5%, except beside narrow peaks and in dips. Those at the Fermi level are averaged over about 0.1 eV, so beside a steep edge they take in its tail.", "The rest of the states lies in shells that aren't named, such as most elements' outer s, or in no orbital, as between the atoms. Most metals' empty p shells aren't projected on, so their neighbours' counts and shares take in part of that weight.", "These states are calculated without spin–orbit coupling, which would split Hf 5d."], "structure": {"cell": {"a": 4.365, "c": 3.167}, "sites": [["Ru", "2e", 0, 0.5, 0.5], ["Hf", "1a", 0, 0, 0], ["Al", "1c", 0.5, 0.5, 0]], "relaxed_in": "r²SCAN", "starting_structure": "a calculated one from the Alexandria database"}, "values": {"filled_shells": {"Ru 4d": {"electrons_per_atom": 7.5, "centre_eV": -2.15, "lower_mark_eV": -4.2, "upper_mark_eV": -0.6}, "Hf 5d": {"electrons_per_atom": 2.9, "centre_eV": -2.86, "lower_mark_eV": -4.9, "upper_mark_eV": -0.9}, "Al 3p": {"electrons_per_atom": 2.1, "centre_eV": -3.11, "lower_mark_eV": -5.6, "upper_mark_eV": -0.8}}, "states_at_the_fermi_level_per_eV_per_atom": 0.5, "mean_states_per_eV_per_atom_in_ranges_from_the_fermi_level": {"−1.5 to 0 eV": 1.13, "−0.3 to 0 eV": 0.65, "0 to 0.3 eV": 0.44, "0 to 1.5 eV": 0.2}, "shares_at_the_fermi_level_percent": {"Ru 4d": 59, "Hf 5d": 18, "Al 3p": 11, "the rest": 12}, "states_at_the_fermi_level_per_eV_per_atom_of_its_element": {"Ru 4d": 0.59, "Hf 5d": 0.36, "Al 3p": 0.22}}, "ground_state": {"method": "r²SCAN", "program": "our DFT code", "energy_above_hull_meV_per_atom": 4, "magnetic_order": "none"}, "notes_on_the_results": {"notes": ["Within 1.5 eV of the Fermi level the density of states, per eV and atom and averaged over about 0.1 eV, is highest (1.46) at −1.40 eV. Within 1.5 eV of the Fermi level it is lowest (0.020) at +1.05 eV."]}, "run_times": {"this_property": ["Our DFT code, r²SCAN single point with density of states (4 atoms, 704 k-points, 4,725-point k-mesh for the density of states): 19 s on 4 vCPUs (AMD EPYC)."]}}